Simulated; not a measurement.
{"formula": "CsCuS4", "space_group": "P2_12_12_1", "property": "point defect", "of": {"defect": "Cl on S's site", "site": ["S", "4a", 0.1818, 0.9007, 0.0963]}, "method": {"name": "HSE06 supercell at one k-point, with the atoms held where r²SCAN+rVV10 left them after a search in PBEsol, and corrected for its size", "program": "VASP 6.6.1, with our DFT code for the band gap and the permittivities, and pydefect 0.10.1 for the correction"}, "notes": ["Charges from +1 to −1 were calculated, in a supercell of 48 atoms whose images lie 10.2 Å apart. There, at one mean-value k-point, away from Γ, VASP relaxed 14 defect structures with PBEsol, and then, with r²SCAN+rVV10, the best at each charge that the defect held. A relaxation stops, often at its first step in the second functional, once it is predicted to gain under 4 meV more in the first or 8 meV in the second, and that gain is counted. One that runs out of steps may have up to 50 meV left. The size correction (after Kumagai and Oba) uses a static permittivity of 5.4 to 8.6 by axis. Of three sites it is on the one that is lowest at a charge of +1, by 0.37 and 1.29 eV in PBEsol. Its other charges were started only there, and on another site its levels may differ. Of the four sites that S has, only three were calculated.", "Only the nearest neighbours are listed, so longer bonds may be left out.", "The remaining notes are on the crystal's structure and ground state.", "r²SCAN+rVV10 puts Cu's and Ag's filled d levels too high, so such a compound's gap is typically 0.6 to 1.1 eV too narrow, and can close."], "caution": "Some of these results are doubtful; see the notes after them.", "values": {"host_band_gap_eV": 2.85, "stable_charges": [1, 0, -1], "transition_levels": [{"charges": "+1/0", "above_valence_band_eV": 0.56, "below_conduction_band_eV": 2.29}, {"charges": "0/-1", "above_valence_band_eV": 1.34, "below_conduction_band_eV": 1.51}]}, "structure": {"cell": {"a": 5.208, "b": 8.713, "c": 13.472}, "sites": [["Cs", "4a", 0.1633, 0.0713, 0.3353], ["Cu", "4a", 0.0338, 0.1423, 0.0623], ["S", "4a", 0.0682, 0.568, 0.9239], ["S", "4a", 0.1212, 0.706, 0.5926], ["S", "4a", 0.1506, 0.3597, 0.8486], ["S", "4a", 0.1818, 0.9007, 0.0963]], "relaxed_in": "r²SCAN+rVV10", "starting_structure": "a measured one from the Crystallography Open Database"}, "ground_state": {"method": "r²SCAN+rVV10", "program": "our DFT code", "energy_above_hull_meV_per_atom": 5, "magnetic_order": "none"}, "notes_on_the_results": {"notes": ["VASP then ran HSE06 on three of the defect's structures and on the perfect cell, with the atoms held. Those are the states that were stable in r²SCAN or might become so, and the hybrid hasn't tested any other charge. The valence-band top is the perfect cell's highest level, moved by r²SCAN's step from its k-point to the true top, and the gap of 2.8 eV is HSE06's by our DFT code.", "As the Fermi level rises through the gap, the defect's charge goes from +1 to 0, then −1. (+1/0) lies 0.56 eV above the valence-band top and 2.29 eV below the conduction-band bottom. (0/−1) lies 1.34 eV above the valence-band top and 1.51 eV below the conduction-band bottom.", "Counting from the valence-band top, the study from r²SCAN+rVV10's energies, in the same gap, has (+1/0) at 0.74 eV; (0/−1) at 1.39 eV.", "At a charge of +1, it has 1 Cu at 2.36 Å and 1 S at 2.85 Å, where S had 1 S at 2.05 Å and 1 Cu at 2.29 Å, and one S atom has moved 0.8 Å away from the defect's site. At a charge of 0, with one unpaired electron and 57% of the atoms' spin on one Cu and one S, it has 1 Cu at 2.41 Å and 1 S at 2.94 Å, where S had 1 S at 2.05 Å and 1 Cu at 2.29 Å (of which 1 S is now 2.96 Å away), and one S atom has moved 0.9 Å away from the defect's site. At a charge of −1, it has 1 Cu at 2.35 Å, where S had 1 S at 2.05 Å and 1 Cu at 2.29 Å (of which 1 S is now 3.59 Å away), and lies 0.3 Å off the site, and one S atom has moved 2.5 Å off its site.", "HSE06 often makes so wide a gap too narrow, by a few tenths of an eV or, in the widest, by over 2 eV, so levels may lie further from one edge or both than is given, and one just inside the true gap may be missed."], "on_the_method": {"known_error": "Twenty donors' levels were 0.13 eV from measured ones on average, but the eight deeper than 0.1 eV were 0.3 off and the worst 1.2."}}, "run_times": {"this_property": ["Our DFT code, r²SCAN single point (24 atoms, 16 k-points): 16 s on 4 vCPUs (AMD EPYC).", "Our DFT code, r²SCAN single point (24 atoms, 60 k-points): 18 s on 16 vCPUs (AMD EPYC).", "Our DFT code, r²SCAN single point with band energies, 3 runs (24 atoms, 16 k-points): from 12 s (bands at 19 k-points) to 35 s (bands at 48 k-points) on 16 vCPUs (AMD EPYC), summing to 64 s.", "Our DFT code, HSE06 single point with band energies (24 atoms, 20 k-points, bands at 3 k-points): 5.0 min on 32 vCPUs (Intel Xeon).", "Our DFT code, r²SCAN single point with band energies (24 atoms, 54 k-points, bands at 4 k-points): 11 s on 16 vCPUs (AMD EPYC).", "Our DFT code, r²SCAN DFPT Γ-point phonons, permittivity and Born charges with their ground state (24 atoms, 30 k-points, further k-points of its own for the field's response): 2.4 min on 16 vCPUs (AMD EPYC).", "pydefect, finite-size charge corrections, 15 runs: 2 to 4 s each on 4 vCPUs, summing to 39 s.", "Its runs, timed or not, include those on the perfect crystal, and the semilocal search for the defect's structures."]}}